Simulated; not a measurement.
{"formula": "HfMoC2", "space_group": "R3m", "property": "optical response and colour of a metal", "method": {"name": "r²SCAN", "program": "dft", "known_error": "In our tests on 21 metals, its reflectance near 633 nm missed the measured one by 4 percentage points in the median, but by 19 to 28 in copper, TiN and AuAl₂, and in an earlier test by 38 in VN."}, "notes": ["The spectrum is that of independent particles, without local fields or spin–orbit coupling. The free electrons' damping isn't calculated, but taken as 0.1 eV. The transitions between bands are smeared by 0.1 eV, and their lifetimes, which would smooth peaks and dips, are left out.", "A reflectance is a flat surface's at normal incidence, and the colour is that of its mirror reflection in daylight. They and ε are means over polarisations. The film is free-standing and has that mean ε, and the sunlight is AM1.5G. The sphere is far smaller than the wavelength, and a value for a range is a mean over photon energy. The dip is the lowest clear local minimum from 390 to 750 nm, and its place is only rough."], "caution": "Some of these results are doubtful; see the notes after them.", "structure": {"cell": {"a": 3.115, "c": 16.293}, "sites": [["Hf", "3a", 0, 0, 0], ["Mo", "3a", 0, 0, 0.1762], ["C", "3a", 0, 0, 0.427], ["C", "3a", 0, 0, 0.5855]], "relaxed_in": "r²SCAN", "starting_structure": "a calculated one from the Alexandria database"}, "values": {"unscreened_plasma_energy_of_free_electrons_eV": null, "polarisation_of_plasmon_and_onset": "none, as they are those of the mean ε", "lowest_plasmon_eV": null, "interband_onset_eV": null, "reflectance_percent": {"450 nm": 47, "550 nm": 56, "633 nm": 54, "650 nm": 53}, "permittivity_at_633_nm": {"ε1": 31, "ε2": 20}, "dip_in_reflectance": {"wavelength_nm": 470, "reflectance_percent": 45}, "interband_ε2": {"0.5 eV": 7.8, "0.75 eV": 8.3, "1 eV": 7.2, "1.25 eV": 5.5, "1.5 eV": 8.4, "2 eV": 23, "3 eV": 24, "5 eV": 13}, "colour_CIELAB": {"L*": 79, "a*": -2, "b*": 7, "C*": 8}, "sunlight_absorbed_by_an_opaque_piece_percent": 51, "daylight_through_a_10_nm_film_percent": 15, "width_of_hyperbolic_range_eV": 0.0, "absorption_of_a_small_sphere_in_water_um2_per_um3": {"400 to 700 nm": 6.7, "700 to 1350 nm": 1.1}, "mean_interband_ε2_from_800_to_2500_nm": 7.1}, "ground_state": {"method": "r²SCAN", "program": "dft", "energy_above_hull_meV_per_atom": 103, "magnetic_order": "none"}, "notes_on_the_results": {"notes": ["In this method it is a semimetal, whose few free carriers depend on how the Fermi level is smeared. Their plasma energy comes out about 1.0 eV (1.2 across c and 0.3 along c), which is too rough to count as a value, and the plasmon gets none either.", "Up to 8 eV, the mean ε₂ of the transitions between bands has local peaks of 29 at 2.2 eV, 24 at 3.1 eV and 21 at 4.1 eV. It is already over 1 at 0.3 eV, the lowest energy that is looked at, so no onset is given.", "At 633 nm, depending on the polarisation, it reflects 55% across c and 52% along c, a contrast of 2 points by the unrounded values.", "Between 0.5 and 5 eV, a small sphere of it in water absorbs with its most prominent peak at 2.55 eV, where its cross-section for each volume is 10 μm² per μm³ and ε is 5.6 + 17i for the polarisation that absorbs most. By 5 eV that cross-section has risen further, to 38. The sphere's plasmon needs ε₁ near −3.5 and a small ε₂.", "From 4.26 eV to 5.27 eV, ε₁ is negative for one polarisation and positive for another, and that is the widest of several such stretches. But to count as hyperbolic it has to be larger in size than ε₂ in both, and no such range is 0.05 eV wide. Within that stretch it comes nearest at 4.45 eV, where ε is 2.1 + 13i across c and −3.2 + 21i along c."]}, "run_times": {"this_property": ["r²SCAN single point with independent-particle optics (4 atoms, 1,372 k-points, 26 empty bands): 17 min on 4 vCPUs (AMD EPYC)."]}}